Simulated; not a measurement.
{"formula": "V2O5", "space_group": "P2_1/m", "property": "effective masses", "method": {"name": "r²SCAN+rVV10 without spin–orbit coupling or phonons, as the bare bands' conductivity masses, averaged over each edge's carriers at 300 K", "program": "The DFT code and BoltzTraP2 26.3.1"}, "notes": ["The layers lie in the ab plane.", "A carrier's mass is the harmonic mean over directions.", "The distance to the next band is the least at one k-point, among the states within 0.1 eV of the edge.", "Values are capped at 50 mₑ. A heavier mass is only rough, and the interpolation's noise can make it far too light.", "Coordinates of k are in the reciprocal axes of the conventional cell.", "The remaining notes are on the crystal's structure and ground state.", "The measured crystal that matches it was made under high pressure, and may be only metastable at normal pressure.", "A real form can lie above another if it is made at high pressure or temperature. DFT can also misrank two forms, as r²SCAN puts rutile above anatase, and hcp Co above bcc.", "The gap in r²SCAN+rVV10 is typically 20 to 30% too narrow, by our tests."], "caution": "Some of these results are doubtful; see the notes after them.", "structure": {"cell": {"a": 6.261, "b": 3.537, "c": 7.043, "beta": 90.46}, "sites": [["V", "2e", 0.1954, 0.25, 0.4002], ["V", "2e", 0.742, 0.25, 0.2181], ["O", "2e", 0.0369, 0.25, 0.1983], ["O", "2e", 0.261, 0.25, 0.6958], ["O", "2e", 0.4397, 0.25, 0.3242], ["O", "2e", 0.6765, 0.25, 0.0038], ["O", "2e", 0.8542, 0.25, 0.5325]], "relaxed_in": "r²SCAN+rVV10", "starting_structure": "a measured one from the Crystallography Open Database"}, "values": {"electron_mass_mₑ": 1.2, "electron_masses_by_direction_mₑ": {"along b": 0.55, "along a": 1.4, "along c": "over 50"}, "electron_mass_within_layers_mₑ": 0.79, "electron_density_of_states_mass_mₑ": 2.6, "effective_density_of_conduction_states_at_300_K_per_cm3": 1.1e+20, "conduction_bottom_at": "zone-boundary point k = (0, 0, 0.5)", "distance_to_the_next_conduction_band_eV": 0.07, "hole_mass_mₑ": 3.6, "hole_masses_by_direction_mₑ": {"along b": 2.5, "at 29° from c": 4.0, "at 29° from the normal to the bc plane": 5.1}, "hole_mass_within_layers_mₑ": 3.3, "hole_density_of_states_mass_mₑ": 5.2, "effective_density_of_valence_states_at_300_K_per_cm3": 2.9e+20, "valence_top_at": "near k = (0.5, 0.46, −0.5)", "distance_to_the_next_valence_band_eV": 0.0}, "ground_state": {"method": "r²SCAN+rVV10", "program": "dft", "energy_above_hull_meV_per_atom": 16, "magnetic_order": "none"}, "notes_on_the_results": {"notes": ["Electrons, whose edge lies at the zone-boundary point k = (0, 0, 0.5): 0.55 mₑ along b, 1.42 along a and 130 along c, with a harmonic mean of 1.18. Within the layers the mass runs from 0.55 mₑ along b to 1.42 along a, with a harmonic mean of 0.79. Their density-of-states mass, with all bands and valleys, is 2.61 mₑ. At the edge's own wavevector, the next band lies 0.15 eV higher. Among the states within 0.1 eV of the edge, that vertical distance falls to about 0.07 eV.", "The remaining notes are on the crystal's structure and ground state.", "The crystal lies 16 meV per atom above another structure of this formula, one from our own calculations in space group P4/n."], "on_the_method": {"known_error": "We have no test on bands as narrow as its holes', whose masses depend strongly on the functional, and whose real carriers often hop as small polarons, while in our tests the electrons' masses of 12 semiconductors were 8% off HSE06's."}}, "run_times": {"this_property": ["r²SCAN+rVV10 single point with band energies, 2 runs (14 atoms, 60 k-points): 9 s (bands at 1 k-point) and 15 s (bands at 99 k-points) on 4 vCPUs (Intel Xeon 6975P-C).", "r²SCAN+rVV10 single point with band energies, 2 runs (14 atoms, 60 k-points): 4 s (bands at 295 k-points) and 4 s (bands at 320 k-points) on one H100 GPU.", "r²SCAN+rVV10 single point with band energies, 2 runs (14 atoms, 60 k-points): 10 s (bands at 320 k-points) and 14 s (bands at 258 k-points) on 16 vCPUs.", "BoltzTraP2, band interpolation and Boltzmann transport (14 atoms, 6 bands, 612 irreducible k-points): 9 s on 4 vCPUs (AMD EPYC).", "Together these used 8.6 vCPU-minutes and 8 s of an H100."]}}